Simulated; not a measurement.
{"formula": "Ba3CaBi2O9", "space_group": "Immm", "property": "band gap under pressure", "method": {"name": "r²SCAN, from cells of slightly less and more volume with the shape and atoms relaxed, at 0 K", "program": "dft", "known_error": "In our tests of r²SCAN on nine mostly stiff crystals without moments, the gap's dE/d ln V was on average 1.0 eV from the measured one and its dE/dP 7 meV per GPa, though a soft crystal's error per GPa can be many times that."}, "notes": ["The slopes leave out spin–orbit coupling, which can change them."], "caution": "Some of these results are doubtful; see the notes after them.", "values": {"gap_slope_with_pressure_meV_per_GPa": 46.7, "gap_slope_with_log_volume_eV": -5.13, "least_direct_gap_slope_with_log_volume_eV": -5.13, "hydrostatic_bulk_modulus_GPa": 110}, "structure": {"cell": {"a": 6.078, "b": 8.56, "c": 18.268}, "sites": [["Ba", "4g", 0, 0.2411, 0], ["Ba", "8l", 0, 0.2528, 0.3316], ["Ca", "4i", 0, 0, 0.1666], ["Bi", "2b", 0, 0.5, 0.5], ["Bi", "2c", 0.5, 0.5, 0], ["Bi", "4j", 0.5, 0, 0.3332], ["O", "4h", 0, 0.2444, 0.5], ["O", "8l", 0, 0.2631, 0.1591], ["O", "8m", 0.2452, 0, 0.4193], ["O", "8m", 0.2555, 0, 0.2555], ["O", "8m", 0.2624, 0, 0.0793]], "relaxed_in": "r²SCAN", "starting_structure": "a calculated one from the Materials Project"}, "ground_state": {"method": "r²SCAN", "program": "dft", "energy_above_hull_meV_per_atom": 0, "band_gap_eV": 1.02, "band_gap_with_spin_orbit_eV": 1.06, "magnetic_order": "none"}, "notes_on_the_results": {"notes": ["With 2% less and more volume (steps of 0.02 in ln V), and the shape and atoms relaxed, the pressure changes by +2.31 and −2.08 GPa, which is a bulk modulus of 110 GPa. Each 1% of volume changes a by 0.34%, b by 0.33% and c by 0.34%.", "The r²SCAN gap changes by +107 meV when squeezed and by −98 meV when stretched, so dE/d ln V is −5.13 eV and dE/dP is 46.7 meV per GPa.", "The gap stays direct, so the least direct gap has nearly the same slope.", "A small strain leads to a lower energy, so the structure may be unstable, and these results are for it with its symmetry kept.", "The remaining notes are on the crystal's structure and ground state.", "At its size, the gap in r²SCAN is typically 20 to 40% too narrow, by our tests, and can be under half the real one."]}, "run_times": {"this_property": ["r²SCAN relaxation in a fixed cell, 6 runs (30 atoms, 72 k-points): from 16 s (1 step) to 31 s (5 steps) on 16 vCPUs (AMD EPYC), summing to 2.5 min.", "r²SCAN single point with band energies, 3 runs (30 atoms, bands at 25 k-points): from 12 s (24 k-points) to 15 s (48 k-points) on 16 vCPUs (AMD EPYC), summing to 39 s.", "Together these used 50 vCPU-minutes."]}}